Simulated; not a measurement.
{"formula": "AgAlGeS4", "space_group": "I-4", "property": "piezoelectric response", "method": {"name": "r²SCAN, from the Berry phases and stresses of strained cells, the Born charges and the vibrations at Γ, at 0 K", "program": "dft", "known_error": "In our tests of r²SCAN on three crystals like wurtzite, d₃₃ was 2 to 20% from the measured one, and a soft crystal's coefficients, or those whose electrons' and atoms' parts largely cancel, can be much further off."}, "notes": ["The coefficients are the independent ones of one domain, in Voigt's notation, with x along a and y in the plane of a and b. e is for a held strain, and d for a free crystal. Both change sign in the inverted crystal.", "The remaining notes are on the crystal's structure and ground state.", "r²SCAN puts Cu's and Ag's filled d levels too high, so such a compound's gap is typically 0.6 to 1.1 eV too narrow, and can close."], "values": {"largest_longitudinal_e_C_per_m2": 0.21, "largest_longitudinal_d_pC_per_N": 4.3, "largest_shear_d_pC_per_N": 8.9, "size_of_hydrostatic_d_pC_per_N": 0.0, "largest_longitudinal_g_mV_m_per_N": 60.7, "largest_thickness_coupling_k2_percent": 0.9, "largest_shear_thickness_coupling_k2_percent": 2.0, "largest_clamped_film_e31f_C_per_m2": 0.24, "largest_harvesting_figure_GPa": 0.86, "e_C_per_m2": {"e14": -0.16, "e15": -0.11, "e31": 0.02, "e36": -0.2}, "d_pC_per_N": {"d14": -5.9, "d15": -4.3, "d31": 0.2, "d36": -8.8}, "elastic_constants_GPa": {"C11": 59.3, "C12": 21.8, "C13": 37.2, "C33": 57.1, "C44": 26.3, "C66": 22.0, "C16": -1.5}}, "structure": {"cell": {"a": 5.74, "c": 9.655}, "sites": [["Ag", "2a", 0, 0, 0], ["Al", "2b", 0, 0, 0.5], ["Ge", "2c", 0, 0.5, 0.25], ["S", "8g", 0.2149, 0.2435, 0.3668]], "relaxed_in": "r²SCAN", "starting_structure": "a calculated one from the Alexandria database"}, "ground_state": {"method": "r²SCAN", "program": "dft", "energy_above_hull_meV_per_atom": 8, "magnetic_order": "none"}, "notes_on_the_results": {"notes": ["The longitudinal e is largest in size along (x, y, z) = (0.68, 0.46, 0.58), at −0.21 C/m². Of that, +0.48 comes from the electrons with the atoms held, and −0.69 from the atoms' shifts.", "A plate's most nearly longitudinal thickness vibration has a coupling k² of up to 0.9%, with the plate's normal along (x, y, z) = (0.72, 0.45, 0.53). Along it, the static permittivity with the cell held is 7.8, and the stiffness against stretching is 72 GPa. A shear thickness vibration's k² is up to 2.0%, with the normal along (x, y, z) = (0.89, 0.45, 0.00). Its motion is along (x, y, z) = (0.00, 0.00, 1.00), with an e of 0.19 C/m² in size and a stiffness at zero field of 26.3 GPa. The static permittivity along that normal is 7.7.", "In a film that its substrate holds in the plane, the transverse coefficient e₃₁,f, which is the charge on its faces for a stretch in the plane, is up to 0.24 C/m² in size, with the film's normal along (x, y, z) = (0.63, 0.57, 0.52). With that normal, e₃₁,f is +0.24 C/m² for a stretch along (x, y, z) = (0.75, −0.29, −0.59), against +0.09 for one across that. Of the +0.24, −0.38 comes from the electrons with the atoms held, and +0.62 from the atoms' shifts. The harvesting figure e₃₁,f²/ε is up to 0.86 GPa, with the normal along (x, y, z) = (0.63, 0.58, 0.52), where the film's relative permittivity is 7.9.", "In size, the largest longitudinal d is 4.3 pC/N, along (x, y, z) = (0.68, 0.46, 0.58). The largest voltage coefficient g of a plate with electrodes on its faces, which is d over the free crystal's permittivity, both along its normal, is 60.7 mV m/N, along (x, y, z) = (0.68, 0.46, 0.57). The largest shear coefficient of any cut is 8.9 pC/N in size, with the field along c, and the shear in the plane normal to the field. The crystal isn't polar, so an equal pressure on all sides gives no polarisation."]}, "run_times": {"this_property": ["r²SCAN DFPT Γ-point phonons, permittivity and Born charges with their ground state (7 atoms, 5×5×5 k-mesh, further k-points of its own for the field's response): 29 s on 16 vCPUs (Intel Xeon).", "r²SCAN single point with Berry-phase polarisation, 5 runs (7 atoms, 5×5×5 k-mesh): 5 to 18 s each on 4 vCPUs, summing to 60 s.", "Together these used 12 vCPU-minutes."]}}